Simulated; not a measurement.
{"formula": "Pb2P3O10", "space_group": "Cm", "property": "phonon spectrum", "method": {"name": "harmonic phonons by finite displacements in r²SCAN", "program": "Our DFT code for the forces and phonopy 4.13 for the interpolation, with our own scripts for the force constants and sums", "known_error": "In our tests of r²SCAN, 11 of 136 crystals with a measured structure had an imaginary mode, and in 7 crystals whose lowest mode was at 20i to 73i cm⁻¹, VASP's lay within 9 cm⁻¹ of it."}, "notes": ["The force constants are from frozen waves at 6 distinct wavevectors, on a superlattice that is at least 9 Å across. The softest waves were calculated again with more k-points.", "The electrons are smeared by 0.15 eV, which weakens any anomaly that comes from the Fermi surface.", "The zone's boundary is listed only where a wave doubles the cell.", "In a metal an imaginary mode can depend on the functional: in our test on a compound without moments, one of about 70i cm⁻¹ in r²SCAN was a real 75 in PBEsol.", "The k-points can move a metal's low modes far: in our tests a denser mesh raised one by half in one metal, and made a large imaginary one real in another.", "The dispersion's lines are in the reciprocal axes of the conventional cell, and run from Γ up to the wave that doubles the primitive cell. A point with * is interpolated, which is least sure for the lowest branches, and can make a real mode imaginary. On a superlattice under 10 Å across, a low mode with * can be off by half or more, as one was in our test of HfVGe.", "A negative frequency is an imaginary one.", "Wavevectors q are in the reciprocal axes of the conventional cell. After ≡ comes the shortest equivalent one.", "The vibrations are calculated without spin–orbit coupling, which can shift them with such heavy atoms."], "caution": "Some of these results are doubtful; see the notes after them.", "values": {"has_imaginary_modes": true, "most_imaginary_frequency_cm-1": -57, "most_imaginary_at": "Γ", "highest_frequency_cm-1": 1145, "optical_frequencies_at_gamma_cm-1": [-57, 60, 75, 86, 86, 93, 102, 123, 132, 152, 159, 180, 207, 212, 227, 250, 315, 345, 350, 359, 378, 393, 463, 470, 487, 495, 498, 504, 569, 572, 703, 738, 869, 929, 986, 990, 1010, 1030, 1050, 1076, 1082, 1144], "frequencies_at_zone_boundary_cm-1": {"q = (1/2, 1/2, 1/2)": [-55, 50, 53, 57, 60, 79, 80, 88, 105, 107, 123, 156, 163, 167, 191, 194, 210, 215, 261, 309, 342, 348, 359, 385, 388, 455, 465, 481, 487, 510, 524, 572, 575, 703, 735, 870, 900, 981, 992, 1011, 1017, 1048, 1056, 1060, 1128], "q = (1/2, 1/2, 0)": [-13, 44, 48, 54, 60, 78, 90, 95, 101, 113, 125, 134, 142, 148, 186, 197, 207, 222, 256, 295, 348, 353, 359, 375, 391, 458, 472, 482, 488, 498, 510, 564, 568, 700, 735, 870, 907, 980, 984, 1003, 1011, 1034, 1062, 1077, 1123], "q = (1, 0, 1/2) ≡ (0, 1, 1/2)": [14, 41, 59, 59, 69, 70, 79, 84, 102, 112, 120, 136, 151, 165, 171, 193, 203, 224, 261, 311, 342, 349, 368, 378, 388, 451, 464, 468, 491, 510, 521, 568, 570, 706, 733, 871, 898, 940, 989, 1003, 1008, 1045, 1078, 1083, 1139], "q = (0, 0, 1/2)": [22, 36, 57, 69, 70, 80, 83, 93, 98, 112, 112, 122, 157, 169, 193, 199, 202, 216, 253, 316, 336, 342, 367, 383, 392, 455, 467, 477, 484, 505, 511, 570, 577, 702, 736, 870, 885, 960, 993, 998, 1017, 1056, 1072, 1081, 1140], "q = (1, 0, 0) ≡ (0, 1, 0)": [26, 35, 47, 57, 61, 69, 94, 94, 101, 106, 125, 132, 137, 144, 182, 195, 216, 223, 261, 309, 343, 355, 368, 377, 392, 455, 474, 475, 489, 509, 510, 565, 569, 705, 737, 859, 912, 984, 994, 1003, 1032, 1050, 1076, 1083, 1145]}, "dispersion_cm-1": {"(ζ, 0, 0)": {"ζ = 0": [-57, 0, 0, 0, 60, 75, 86, 86, 93, 102, 123, 132, 152, 159, 180, 207, 212, 227, 250, 315, 345, 350, 359, 378, 393, 463, 470, 487, 495, 498, 504, 569, 572, 703, 738, 869, 929, 986, 990, 1010, 1030, 1050, 1076, 1082, 1144], "ζ = 1/2*": [14, 40, 47, 53, 69, 72, 88, 95, 100, 115, 125, 133, 142, 147, 189, 194, 207, 222, 257, 295, 350, 352, 358, 374, 392, 460, 470, 478, 491, 503, 506, 566, 567, 700, 735, 871, 905, 982, 984, 1000, 1013, 1034, 1063, 1077, 1123], "ζ = 1": [26, 35, 47, 57, 61, 69, 94, 94, 101, 106, 125, 132, 137, 144, 182, 195, 216, 223, 261, 309, 343, 355, 368, 377, 392, 455, 474, 475, 489, 509, 510, 565, 569, 705, 737, 859, 912, 984, 994, 1003, 1032, 1050, 1076, 1083, 1145]}, "(0, ζ, 0)": {"ζ = 0": [-57, 0, 0, 0, 60, 75, 86, 86, 93, 102, 123, 132, 152, 159, 180, 207, 212, 227, 250, 315, 345, 350, 359, 378, 393, 463, 470, 487, 495, 498, 504, 569, 572, 703, 738, 869, 929, 986, 990, 1010, 1030, 1050, 1076, 1082, 1144], "ζ = 1/2*": [-21, 17, 31, 48, 59, 71, 79, 92, 95, 109, 123, 130, 144, 154, 181, 203, 213, 224, 256, 312, 344, 354, 361, 379, 392, 458, 474, 481, 491, 502, 509, 568, 570, 704, 737, 864, 921, 985, 992, 1008, 1030, 1050, 1076, 1083, 1145], "ζ = 1": [26, 35, 47, 57, 61, 69, 94, 94, 101, 106, 125, 132, 137, 144, 182, 195, 216, 223, 261, 309, 343, 355, 368, 377, 392, 455, 474, 475, 489, 509, 510, 565, 569, 705, 737, 859, 912, 984, 994, 1003, 1032, 1050, 1076, 1083, 1145]}, "(0, 0, ζ)": {"ζ = 0": [-57, 0, 0, 0, 60, 75, 86, 86, 93, 102, 123, 132, 152, 159, 180, 207, 212, 227, 250, 315, 345, 350, 359, 378, 393, 463, 470, 487, 495, 498, 504, 569, 572, 703, 738, 869, 929, 986, 990, 1010, 1030, 1050, 1076, 1082, 1144], "ζ = 1/24*": [-57, -21, 4, 21, 60, 75, 86, 87, 92, 103, 123, 133, 151, 160, 179, 207, 213, 226, 250, 315, 345, 350, 360, 378, 393, 463, 470, 487, 495, 498, 505, 569, 572, 703, 738, 869, 929, 986, 990, 1010, 1028, 1051, 1076, 1082, 1144], "ζ = 1/4*": [-50, -21, 32, 54, 64, 71, 82, 89, 96, 109, 129, 130, 151, 163, 174, 203, 218, 224, 251, 315, 344, 345, 363, 379, 392, 458, 469, 485, 487, 504, 506, 571, 573, 702, 737, 870, 909, 974, 991, 1006, 1013, 1057, 1077, 1080, 1142], "ζ = 1/2": [22, 36, 57, 69, 70, 80, 83, 93, 98, 112, 112, 122, 157, 169, 193, 199, 202, 216, 253, 316, 336, 342, 367, 383, 392, 455, 467, 477, 484, 505, 511, 570, 577, 702, 736, 870, 885, 960, 993, 998, 1017, 1056, 1072, 1081, 1140]}}, "density_of_states": {"bin_width_cm-1": 100, "percent_of_modes": [17, 16, 8, 13, 9, 9, 0, 4, 3, 6, 11, 2], "percent_imaginary": 2.2}, "mean_frequency_cm-1": null, "zero_point_energy_meV_per_atom": null, "vibrational_entropy_J_per_K_mol_atoms": null, "isochoric_heat_capacity_J_per_K_mol_atoms": null}, "structure": {"cell": {"a": 5.536, "b": 14.834, "c": 4.914, "beta": 98.26}, "sites": [["Pb", "4b", 0, 0.1473, 0], ["P", "2a", 0.4526, 0, 0.7524], ["P", "4b", 0.0789, 0.3405, 0.4602], ["O", "2a", 0.2585, 0, 0.9393], ["O", "2a", 0.7163, 0, 0.873], ["O", "4b", 0.1558, 0.2831, 0.7176], ["O", "4b", 0.2976, 0.3886, 0.3776], ["O", "4b", 0.3929, 0.0839, 0.5512], ["O", "4b", 0.4148, 0.2079, 0.231]], "relaxed_in": "r²SCAN", "starting_structure": "a calculated one from the Materials Project"}, "ground_state": {"method": "r²SCAN", "program": "our DFT code", "energy_above_hull_meV_per_atom": 64, "magnetic_order": "none"}, "notes_on_the_results": {"notes": ["There are imaginary modes at 3 of the 6 wavevectors that were calculated. The lowest calculated mode is 57i cm⁻¹ at Γ. It has 63% of its kinetic energy on O, 19% on Pb and 18% on P. O moves furthest. So the crystal, as calculated, would distort at 0 K, unless zero-point motion prevents it. Heat can make such a structure stable, which harmonic phonons can't show.", "The sums over the modes don't count as values, since they need every mode to be real. With every imaginary mode, which is 2.2% of all, taken as a real one of the same size, the sums over the zone give a mean frequency of 445 cm⁻¹, a zero-point energy of 82.8 meV per atom, and at 298 K an entropy of 22.1 and a heat capacity of 17.0 J/(K·mol of atoms). The lowest gap in the spectrum runs from 227 to 247 cm⁻¹.", "It's calculated as a metal, without LO–TO splitting, so if the real crystal has a gap, the top of each band of modes may be too low."]}, "run_times": {"this_property": ["Our DFT code, r²SCAN single point, 436 runs: from 11 s (15 atoms, 256 k-points) to 1.7 min (30 atoms, 240 k-points) on 16 vCPUs, summing to 4.1 h.", "phonopy, phonon spectrum and thermal properties from given force constants (15 atoms): 3 s on 4 vCPUs (Intel Xeon).", "phonopy, phonon density of states from given force constants (15 atoms): 3 s on 4 vCPUs (Intel Xeon).", "phonopy, phonon dispersion from given force constants (15 atoms): 1 s on 4 vCPUs (Intel Xeon).", "Together these used 65 vCPU-hours."]}}